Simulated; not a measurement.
{"formula": "Fe2RuZnC", "space_group": "P4/mmm", "property": "band gap", "method": {"name": "HSE06, without phonons or spin–orbit coupling", "program": "dft", "known_error": "In our tests HSE06 closed several narrow gaps, of up to 0.3 eV, and an optical one of 0.75 eV. A zero can also be false where the real crystal has a lower symmetry."}, "notes": ["The remaining notes are on the crystal's structure and ground state.", "r²SCAN puts the magnetic metals Cr, Fe and Co too low in energy beside many of their compounds, so one that has been made can seem unstable, most of all where that element is among its competing phases.", "r²SCAN can give a metal moments that are too large, or that the real one lacks, and can choose the wrong order."], "caution": "The crystal's structure or ground state is in some doubt; see the notes after the results.", "structure": {"cell": {"a": 3.822, "c": 4.006}, "sites": [["Fe", "2e", 0, 0.5, 0.5], ["Ru", "1a", 0, 0, 0], ["Zn", "1c", 0.5, 0.5, 0], ["C", "1b", 0, 0, 0.5]], "relaxed_in": "r²SCAN", "starting_structure": "a calculated one from the Alexandria database"}, "values": {"band_gap_eV": 0.0}, "ground_state": {"method": "r²SCAN", "program": "dft", "energy_above_hull_meV_per_atom": 135, "band_gap_eV": 0.0, "magnetic_order": "antiferromagnetic"}, "notes_on_the_results": {"notes": ["The remaining notes are on the crystal's structure and ground state.", "In its magnetic order, a distortion shifts atoms by up to 0.02 Å, which is averaged out in the structure that is given."]}, "run_times": {"this_property": ["HSE06 single point with band energies (20 atoms, 4×4×4 k-mesh, bands at 9 k-points, spin-polarised): 81 s on 16 vCPUs (AMD EPYC).", "HSE06 single point (20 atoms, 4×4×4 k-mesh, spin-polarised): 79 s on 16 vCPUs (AMD EPYC).", "Together these used 43 vCPU-minutes."]}}